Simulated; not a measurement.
{"material": "amorphous SiO₂/largely crystalline HfO₂ with an oxide layer of 50% La and 50% Na", "family": "dipole layers between amorphous silica and largely crystalline hafnia", "design": {"dopant": "Na", "codopant": "La", "share": 50}, "added_cations_1e14_per_cm2": {"La": 3.63, "Na": 3.63}, "method": "Learned potentials made this structure. NEP89 quenched the two films, and PET-MAD relaxed them, and then, with every mass set to 25 u, melted the middle of the stack at 5000 K, held it at 3200 K for 4.5 ps, cooled it to 1400 K in 9 ps and then to 100 K, and relaxed it. r²SCAN at 500 eV (PAW, Γ point, dipole correction) then relaxed it for up to 12 steps, towards 0.12 eV/Å. Atoms tagged 0 stayed where the potentials put them, and those tagged 2 moved as one body. The undoped stacks' and crystalline oxides' values were calculated beforehand in the DFT code, with the same PAW files. A threshold shift is the vacuum step of a blank, which is the same stack with a layer of HfO₂, less this stack's.", "check_against_measurements": "This method missed its check: for six elements, differences between mean shifts were 0.32 V off, where 0.25 was allowed and predicting no change gives 0.44. That supports a large change's direction, and not its size. The other quantities are unchecked. No measured shift was compared for Na.", "limits": "There is no silicon channel, gate metal or fixed charge, and the layer was put at the interface by hand. The potentials have no explicit long-range electrostatics. PET-MAD's energies favour large dipoles more than r²SCAN's do, so it probably exaggerates differences between layers. The slab's free faces can set its gap. The melt's height is fixed by an assumed volume for each oxide, which the added thickness mostly repeats.", "note": "This is one small glass. Its step scatters from glass to glass by 0.6 to 1.2 V, depending on the layer, so only the mean of many is a prediction. A state's shares are as the DFT code divides it among the atoms, and another division would give other shares.", "zero_of_the_shifts": "The blank only adds HfO₂ to HfO₂, which should shift nothing, yet its vacuum step lies 0.26 ± 0.05 V from that of the stack with no layer, for an unknown cause. So the zero of these shifts is unsure by about that much, and those from the blank were mostly more negative than the measured ones.", "threshold_shift_of_all_cells_V": {"mean": -1.167, "standard_error": 0.083, "cells": 125, "mean_from_the_stack_with_no_layer": -0.897}, "r2SCAN": {"vacuum_step_hafnia_less_silica_eV": 1.899, "slab_gap_eV": 2.482, "highest_filled_state_shares": {"O": 0.95, "Si": 0.0, "Hf": 0.05, "Na": 0.0, "La": 0.0}, "lowest_empty_state_shares": {"O": 0.64, "Si": 0.24, "Hf": 0.0, "Na": 0.12, "La": 0.0}, "threshold_shift_V": -3.4, "largest_force_left_eV_per_angstrom": 0.105, "dopants": {"La": {"effective_coordination_number": 5.43, "oxygen_bond_angstrom": 2.444, "share_of_its_oxygens_on_Si": 0.32, "share_of_its_oxygens_on_Hf": 0.74}, "Na": {"effective_coordination_number": 4.61, "oxygen_bond_angstrom": 2.402, "share_of_its_oxygens_on_Si": 0.55, "share_of_its_oxygens_on_Hf": 0.45}}, "Si_O_Si_bridges": 45, "oxygens_on_one_Si": 7, "O_O_bonds": 0}, "structure_from_the_learned_potentials": {"cell_angstrom": [10.5, 10.5, 29.0], "elements": "O Si O O O O Si O O O Si O O O Si O O Si O Si O Si O O O Si O Si Si O Si Si O O O O Si O O O O O Si O O O O O Si Si Si Si O O O O O O O O Si O O Si Si Si O O Si O Si O O Hf O Hf Hf Hf Hf O Hf O Hf Hf O O Hf O Hf O Hf O Hf O O Hf O O O Hf O Hf O O O O O O O O O O Hf O O O O O O O O O O O Hf Hf Hf O Hf O O Hf O O O O Hf O Hf O Hf O O O O Na O Na Na La O O O La O La La Na O O", "tags": "0101000010011010010001010111010000100011110111101101010110111110100100111122112212211212121122221111122122211221212221111222122111121211122221211111111111111111", "positions_angstrom": [[2.121, 7.28, 5.383], [6.489, 9.651, 9.7], [10.264, 1.556, 8.118], [0.595, 1.409, 12.563], [2.691, 8.242, 7.873], [8.355, 8.876, 6.938], [4.831, 10.38, 6.267], [0.05, 10.174, 6.158], [5.23, 4.175, 11.4], [6.27, 8.581, 8.506], [0.687, 0.964, 6.895], [1.393, 8.926, 12.174], [1.173, 2.707, 10.279], [10.127, 7.461, 5.754], [0.773, 7.607, 11.514], [0.096, 8.623, 8.17], [5.405, 4.219, 6.533], [6.08, 4.946, 10.184], [1.073, 3.748, 7.723], [0.381, 2.865, 8.878], [3.674, 9.359, 5.689], [8.727, 3.74, 10.727], [3.021, 3.514, 5.86], [9.004, 9.864, 12.877], [0.8, 4.905, 5.399], [4.78, 4.647, 12.898], [5.947, 5.719, 13.404], [4.485, 9.219, 13.786], [0.868, 6.426, 5.967], [5.49, 1.486, 11.452], [1.425, 3.586, 6.148], [3.498, 0.993, 8.49], [4.831, 1.484, 5.793], [4.603, 10.494, 7.859], [6.779, 0.733, 9.302], [6.742, 6.724, 6.776], [9.913, 8.779, 6.708], [4.023, 2.496, 8.092], [3.326, 0.806, 10.085], [1.702, 3.747, 12.869], [9.697, 7.791, 11.247], [7.722, 4.982, 10.58], [6.857, 8.356, 7.02], [0.997, 6.276, 12.366], [1.916, 5.555, 14.817], [9.448, 3.591, 9.247], [5.897, 6.547, 10.896], [1.055, 6.288, 7.586], [1.983, 5.342, 13.235], [6.111, 7.011, 12.432], [1.317, 7.613, 8.476], [8.516, 8.681, 11.903], [0.813, 2.128, 5.745], [7.54, 7.713, 12.799], [2.126, 0.716, 7.637], [3.328, 8.688, 14.736], [9.894, 3.813, 11.824], [6.137, 9.443, 6.024], [6.301, 3.3, 9.393], [1.528, 7.355, 10.047], [4.364, 0.324, 11.267], [7.949, 2.344, 11.106], [3.468, 5.587, 12.619], [5.452, 5.758, 7.146], [6.559, 2.021, 10.347], [3.242, 7.932, 6.355], [4.287, 6.706, 6.54], [5.099, 9.561, 10.533], [4.372, 2.923, 6.549], [5.309, 5.519, 8.753], [0.722, 2.858, 11.916], [7.704, 9.233, 10.632], [9.525, 1.531, 18.093], [0.451, 10.098, 13.497], [2.585, 3.508, 21.596], [4.335, 4.922, 22.082], [2.563, 8.988, 19.488], [9.462, 3.075, 19.576], [4.335, 10.169, 22.095], [6.089, 6.034, 21.801], [8.019, 5.764, 18.047], [9.584, 3.504, 21.6], [0.835, 4.919, 22.082], [2.588, 5.949, 19.248], [3.818, 7.48, 19.077], [2.585, 0.782, 21.799], [9.724, 8.71, 19.404], [4.334, 8.795, 23.567], [0.696, 0.62, 17.174], [7.831, 3.547, 23.554], [4.137, 0.689, 17.912], [1.06, 4.781, 19.995], [9.586, 2.253, 23.183], [2.584, 8.756, 21.612], [4.332, 3.55, 23.552], [0.836, 10.168, 22.095], [5.906, 10.258, 17.715], [10.012, 9.377, 17.476], [2.213, 1.831, 17.818], [8.853, 2.692, 16.331], [5.849, 9.779, 14.446], [7.837, 4.92, 22.085], [0.835, 6.354, 23.612], [8.115, 9.931, 19.772], [4.336, 1.111, 23.612], [6.082, 3.51, 21.598], [6.083, 8.757, 21.612], [7.688, 3.315, 14.933], [7.899, 4.639, 19.943], [0.836, 1.11, 23.613], [0.838, 3.548, 23.552], [10.339, 8.401, 14.596], [2.585, 7.501, 23.191], [4.131, 4.724, 19.995], [7.841, 6.354, 23.615], [9.585, 0.777, 21.804], [6.087, 0.782, 21.801], [1.148, 7.458, 18.913], [0.732, 2.237, 19.914], [6.183, 5.08, 18.0], [0.806, 9.934, 19.982], [9.586, 6.032, 21.797], [9.583, 8.753, 21.61], [4.335, 6.355, 23.611], [6.095, 3.545, 19.315], [7.834, 10.167, 22.097], [6.086, 2.258, 23.182], [2.549, 4.542, 17.836], [2.429, 3.084, 19.49], [2.488, 9.818, 17.611], [4.423, 2.296, 19.127], [2.586, 2.258, 23.181], [7.874, 6.77, 16.321], [2.584, 6.034, 21.796], [6.822, 2.512, 17.527], [4.1, 10.207, 19.859], [7.58, 0.714, 18.272], [7.836, 1.108, 23.617], [9.587, 7.5, 23.191], [0.835, 8.795, 23.567], [6.087, 7.503, 23.192], [8.381, 7.296, 19.162], [7.83, 8.794, 23.568], [1.161, 10.464, 15.33], [4.909, 8.042, 12.719], [7.87, 2.514, 7.834], [0.289, 2.334, 15.924], [6.006, 8.365, 19.415], [6.357, 5.119, 15.55], [6.059, 1.672, 14.882], [7.656, 2.105, 19.811], [9.289, 4.17, 17.743], [4.2, 1.66, 16.131], [8.18, 8.79, 15.417], [4.572, 3.578, 14.061], [1.587, 7.992, 15.968], [2.482, 3.299, 15.812], [3.911, 7.488, 10.446], [3.853, 10.413, 12.726], [8.114, 0.701, 16.1]]}, "structure_after_r2SCAN": {"cell_angstrom": [10.5, 10.5, 29.0], "elements": "O Si O O O O Si O O O Si O O O Si O O Si O Si O Si O O O Si O Si Si O Si Si O O O O Si O O O O O Si O O O O O Si Si Si Si O O O O O O O O Si O O Si Si Si O O Si O Si O O Hf O Hf Hf Hf Hf O Hf O Hf Hf O O Hf O Hf O Hf O Hf O O Hf O O O Hf O Hf O O O O O O O O O O Hf O O O O O O O O O O O Hf Hf Hf O Hf O O Hf O O O O Hf O Hf O Hf O O O O Na O Na Na La O O O La O La La Na O O", "tags": "0101000010011010010001010111010000100011110111101101010110111110100100111122112212211212121122221111122122211221212221111222122111121211122221211111111111111111", "positions_angstrom": [[2.121, 7.28, 5.383], [6.489, 9.682, 9.67], [10.264, 1.556, 8.118], [0.699, 1.397, 12.443], [2.691, 8.242, 7.873], [8.355, 8.876, 6.938], [4.831, 10.38, 6.267], [0.05, 10.174, 6.158], [5.242, 4.205, 11.303], [6.27, 8.581, 8.506], [0.687, 0.964, 6.895], [1.532, 8.898, 12.053], [1.231, 2.739, 10.228], [10.127, 7.461, 5.754], [0.803, 7.603, 11.469], [0.096, 8.623, 8.17], [5.405, 4.219, 6.533], [6.13, 4.976, 10.143], [1.073, 3.748, 7.723], [0.381, 2.865, 8.878], [3.674, 9.359, 5.689], [8.747, 3.727, 10.73], [3.021, 3.514, 5.86], [9.065, 9.945, 12.75], [0.8, 4.905, 5.399], [4.799, 4.714, 12.787], [5.987, 5.756, 13.28], [4.567, 9.217, 13.723], [0.868, 6.426, 5.967], [5.475, 1.527, 11.373], [1.425, 3.586, 6.148], [3.498, 0.993, 8.49], [4.831, 1.484, 5.793], [4.603, 10.494, 7.859], [6.77, 0.758, 9.238], [6.742, 6.724, 6.776], [9.913, 8.779, 6.708], [4.023, 2.496, 8.092], [3.298, 0.799, 10.073], [1.782, 3.764, 12.773], [9.753, 7.864, 11.14], [7.762, 4.981, 10.57], [6.857, 8.356, 7.02], [0.961, 6.244, 12.286], [1.974, 5.594, 14.7], [9.458, 3.587, 9.24], [5.978, 6.591, 10.804], [1.055, 6.288, 7.586], [2.016, 5.37, 13.132], [6.191, 7.056, 12.338], [1.317, 7.613, 8.476], [8.576, 8.746, 11.814], [0.813, 2.128, 5.745], [7.619, 7.75, 12.693], [2.126, 0.716, 7.637], [3.458, 8.63, 14.678], [9.93, 3.772, 11.804], [6.137, 9.443, 6.024], [6.358, 3.329, 9.319], [1.555, 7.301, 10.014], [4.365, 0.344, 11.242], [7.945, 2.338, 11.062], [3.484, 5.653, 12.47], [5.452, 5.758, 7.146], [6.559, 2.051, 10.284], [3.242, 7.932, 6.355], [4.287, 6.706, 6.54], [5.102, 9.596, 10.492], [4.372, 2.923, 6.549], [5.309, 5.519, 8.753], [0.787, 2.86, 11.861], [7.741, 9.283, 10.548], [9.587, 1.6, 17.792], [0.542, 10.075, 13.371], [2.645, 3.555, 21.265], [4.395, 4.969, 21.75], [2.621, 8.985, 19.191], [9.56, 3.155, 19.255], [4.395, 10.216, 21.764], [6.149, 6.081, 21.47], [8.073, 5.8, 17.764], [9.644, 3.551, 21.269], [0.895, 4.966, 21.75], [2.645, 5.944, 18.928], [3.838, 7.487, 18.643], [2.645, 0.829, 21.468], [9.767, 8.746, 19.114], [4.394, 8.842, 23.236], [0.764, 0.655, 16.972], [7.891, 3.594, 23.223], [4.215, 0.674, 17.634], [1.083, 4.805, 19.656], [9.646, 2.3, 22.852], [2.644, 8.803, 21.28], [4.391, 3.597, 23.221], [0.896, 10.214, 21.764], [6.007, 10.295, 17.389], [10.047, 9.399, 17.169], [2.318, 1.831, 17.541], [8.973, 2.751, 16.008], [5.961, 9.787, 14.285], [7.897, 4.967, 21.754], [0.894, 6.401, 23.281], [8.189, 9.999, 19.449], [4.396, 1.158, 23.281], [6.142, 3.556, 21.266], [6.142, 8.804, 21.281], [7.822, 3.351, 14.592], [7.974, 4.701, 19.616], [0.896, 1.157, 23.282], [0.898, 3.595, 23.221], [10.417, 8.384, 14.358], [2.645, 7.548, 22.86], [4.197, 4.754, 19.663], [7.9, 6.4, 23.284], [9.645, 0.824, 21.473], [6.147, 0.829, 21.47], [1.185, 7.48, 18.566], [0.805, 2.263, 19.578], [6.233, 5.13, 17.704], [0.868, 9.98, 19.626], [9.646, 6.079, 21.466], [9.643, 8.8, 21.279], [4.395, 6.402, 23.28], [6.144, 3.595, 19.005], [7.894, 10.214, 21.766], [6.145, 2.305, 22.851], [2.623, 4.526, 17.543], [2.519, 3.089, 19.196], [2.553, 9.838, 17.342], [4.516, 2.306, 18.822], [2.646, 2.305, 22.85], [7.936, 6.776, 16.023], [2.644, 6.081, 21.465], [6.873, 2.566, 17.159], [4.171, 10.196, 19.541], [7.656, 0.797, 17.972], [7.895, 1.155, 23.286], [9.647, 7.547, 22.86], [0.895, 8.842, 23.236], [6.147, 7.55, 22.862], [8.405, 7.367, 18.835], [7.89, 8.841, 23.237], [1.266, 10.456, 15.138], [4.976, 8.07, 12.612], [7.948, 2.428, 7.853], [0.392, 2.32, 15.645], [6.034, 8.387, 19.074], [6.446, 5.087, 15.355], [6.173, 1.696, 14.695], [7.717, 2.191, 19.471], [9.369, 4.238, 17.407], [4.254, 1.59, 15.826], [8.242, 8.829, 15.255], [4.6, 3.641, 13.933], [1.624, 7.981, 15.872], [2.59, 3.257, 15.56], [3.858, 7.46, 10.644], [3.885, 10.426, 12.702], [8.218, 0.764, 15.803]]}, "run_times": ["melt and quench of 2 cells with the learned potential PET-MAD, 64 runs (160 atoms): 2,275 to 6,032 s each on 4 vCPUs (AMD EPYC, Intel Xeon).", "r²SCAN relaxation, 125 runs (160 atoms): 146 to 963 s each on 16 vCPUs (AMD EPYC, Intel Xeon).", "HSE06 single point, 4 runs (160 atoms): 442 to 851 s each on 16 vCPUs (AMD EPYC, Intel Xeon)."]}